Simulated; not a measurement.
{"material": "amorphous Sm₂O₃ on GaN", "family": "amorphous insulators on GaN and silicon carbide", "design": {"channel": "GaN", "host": "Sm", "guest": null, "share": 0.1, "nitrogen": 0}, "what": "one periodic stack of amorphous Sm₂O₃ and GaN(0001), with two interfaces", "formula": "Ga120Sm40H18N120O69", "method": "Quenched from the melt with the learned potential PET-MAD, and partly relaxed in r²SCAN (our DFT code) with the channel's inner planes held. The barriers use this stack's line-up, HSE06 edges for the channel, and dielectric-dependent PBE0 edges for the vibrating glass. The channel is two mirrored halves, whose backs are capped with hydrogen and face each other across a gap.", "check_against_measurements": {"summary": "Barriers for holes were compared with 18 photoemission values from three groups, mostly of simple oxides on GaN. A change of insulator within one group's values was 0.63 eV off, against 1.03 eV for predicting no change, but among the metal oxides alone it was hardly better than predicting no change. Barriers for electrons failed the same check (1.6 eV off, no better than no change), and oxynitrides, the interface's own dipole and the other properties are unchecked.", "properties": {"barrier for holes": {"bar": "missed, with an error in a change of 0.63 eV, where 0.5 was allowed and predicting no change gives 1.03", "least_change_taken_as_resolved": "0.65 eV"}}, "failed": {"barrier for electrons": "an error in a change of 1.63 eV, against a bar of 0.50 and 1.60 for predicting no change"}}, "known_limit": "Against 12 measured cases on GaN and SiC, ten of this method's conduction edges were within about 0.8 eV, as often high as low. MgO's was about 3 eV too low, and that of an oxide of Al and Ti 1.5 eV too high. So a change in the barrier for electrons between insulators was no better than predicting none. Where our DFT code holds a lanthanide's 4f shell in the core, it uses pslibrary's PAW files with an added f projector. That projector was set by agreement with VASP, so a repeat in VASP isn't wholly independent.", "caveats": ["The learned potential treated Sm as Y. DFT has Sm with its 4f shell in the core, so the edges leave out any 4f levels.", "By our own rule, a cell is partly crystallised if its cations' strongest Bragg peak is over half a perfect crystal's. Glassy ones have 0.15 to 0.4 of it, and some lie between.", "The hybrid's gaps of these glasses can miss those of real films by about 2 eV either way. Silica's is 9.9 eV against a measured 8.9 (Afanas'ev and Stesmans, 2000), and MgO's barriers on GaN are 2.3 eV for holes and 0.1 for electrons, against a measured 1.2 and 2.8 (Supardan and colleagues, 2019)."], "quench_ps": 13.8, "partly_crystallised": false, "strongest_bragg_peak_of_the_cations": 0.329, "barriers_ev": {"electrons": 1.599, "holes": 0.26}, "r2scan_gap_at_one_k_point_ev": 1.852, "largest_force_left_ev_angstrom": 0.56, "structure_from_learned_potential": {"lattice_angstrom": [[9.567, 5.524, 0.0], [-9.567, 5.524, 0.0], [0.0, 0.0, 47.207]], "sites_fractional": [["Ga", 0.996, 0.5026, 0.5953], ["Ga", 0.1711, 0.832, 0.5929], ["Ga", 0.9944, 0.9909, 0.595], ["Ga", 0.1649, 0.3314, 0.5875], ["Ga", 0.3366, 0.665, 0.5961], ["Ga", 0.3333, 0.1674, 0.5947], ["Ga", 0.5021, 0.4971, 0.5956], ["Ga", 0.669, 0.8398, 0.5941], ["Ga", 0.4962, 0.9979, 0.6011], ["Ga", 0.6639, 0.3284, 0.5968], ["Ga", 0.8281, 0.6633, 0.5816], ["Ga", 0.8336, 0.1654, 0.5982], ["N", 0.1677, 0.6616, 0.581], ["N", 0.3355, 0.0017, 0.5813], ["N", 0.1613, 0.1612, 0.5809], ["N", 0.3353, 0.4974, 0.581], ["N", 0.4981, 0.8346, 0.5821], ["N", 0.5012, 0.3324, 0.5809], ["N", 0.6621, 0.6676, 0.5796], ["N", 0.8373, 0.0045, 0.5807], ["N", 0.6656, 0.1621, 0.5834], ["N", 0.8282, 0.4943, 0.5797], ["N", 0.0005, 0.8296, 0.5789], ["N", 0.9978, 0.335, 0.582], ["Ga", 0.1673, 0.6657, 0.5397], ["Ga", 0.3358, 0.0009, 0.5401], ["Ga", 0.1665, 0.1645, 0.5389], ["Ga", 0.3352, 0.5018, 0.539], ["Ga", 0.4991, 0.835, 0.5406], ["Ga", 0.5008, 0.3332, 0.5399], ["Ga", 0.6622, 0.6671, 0.5378], ["Ga", 0.834, 0.0014, 0.5398], ["Ga", 0.6654, 0.1643, 0.5414], ["Ga", 0.8324, 0.4951, 0.538], ["Ga", 0.0035, 0.8363, 0.5376], ["Ga", 0.9973, 0.3326, 0.5394], ["N", 0.0, 0.5, 0.5258], ["N", 0.1667, 0.8333, 0.5258], ["N", 0.0, 0.0, 0.5258], ["N", 0.1667, 0.3333, 0.5258], ["N", 0.3333, 0.6667, 0.5258], ["N", 0.3333, 0.1667, 0.5258], ["N", 0.5, 0.5, 0.5258], ["N", 0.6667, 0.8333, 0.5258], ["N", 0.5, 0.0, 0.5258], ["N", 0.6667, 0.3333, 0.5258], ["N", 0.8333, 0.6667, 0.5258], ["N", 0.8333, 0.1667, 0.5258], ["Ga", 0.0, 0.5, 0.4843], ["Ga", 0.1667, 0.8333, 0.4843], ["Ga", 0.0, 0.0, 0.4843], ["Ga", 0.1667, 0.3333, 0.4843], ["Ga", 0.3333, 0.6667, 0.4843], ["Ga", 0.3333, 0.1667, 0.4843], ["Ga", 0.5, 0.5, 0.4843], ["Ga", 0.6667, 0.8333, 0.4843], ["Ga", 0.5, 0.0, 0.4843], ["Ga", 0.6667, 0.3333, 0.4843], ["Ga", 0.8333, 0.6667, 0.4843], ["Ga", 0.8333, 0.1667, 0.4843], ["N", 0.1667, 0.6667, 0.4708], ["N", 0.3333, 1.0, 0.4708], ["N", 0.1667, 0.1667, 0.4708], ["N", 0.3333, 0.5, 0.4708], ["N", 0.5, 0.8333, 0.4708], ["N", 0.5, 0.3333, 0.4708], ["N", 0.6667, 0.6667, 0.4708], ["N", 0.8333, 1.0, 0.4708], ["N", 0.6667, 0.1667, 0.4708], ["N", 0.8333, 0.5, 0.4708], ["N", 0.0, 0.8333, 0.4708], ["N", 1.0, 0.3333, 0.4708], ["Ga", 0.1667, 0.6667, 0.4293], ["Ga", 0.3333, 1.0, 0.4293], ["Ga", 0.1667, 0.1667, 0.4293], ["Ga", 0.3333, 0.5, 0.4293], ["Ga", 0.5, 0.8333, 0.4293], ["Ga", 0.5, 0.3333, 0.4293], ["Ga", 0.6667, 0.6667, 0.4293], ["Ga", 0.8333, 1.0, 0.4293], ["Ga", 0.6667, 0.1667, 0.4293], ["Ga", 0.8333, 0.5, 0.4293], ["Ga", 0.0, 0.8333, 0.4293], ["Ga", 1.0, 0.3333, 0.4293], ["N", 0.0, 0.5, 0.4157], ["N", 0.1667, 0.8333, 0.4157], ["N", 0.0, 0.0, 0.4157], ["N", 0.1667, 0.3333, 0.4157], ["N", 0.3333, 0.6667, 0.4157], ["N", 0.3333, 0.1667, 0.4157], ["N", 0.5, 0.5, 0.4157], ["N", 0.6667, 0.8333, 0.4157], ["N", 0.5, 0.0, 0.4157], ["N", 0.6667, 0.3333, 0.4157], ["N", 0.8333, 0.6667, 0.4157], ["N", 0.8333, 0.1667, 0.4157], ["Ga", 0.0, 0.5, 0.3743], ["Ga", 0.1667, 0.8333, 0.3743], ["Ga", 0.0, 0.0, 0.3743], ["Ga", 0.1667, 0.3333, 0.3743], ["Ga", 0.3333, 0.6667, 0.3743], ["Ga", 0.3333, 0.1667, 0.3743], ["Ga", 0.5, 0.5, 0.3743], ["Ga", 0.6667, 0.8333, 0.3743], ["Ga", 0.5, 0.0, 0.3743], ["Ga", 0.6667, 0.3333, 0.3743], ["Ga", 0.8333, 0.6667, 0.3743], ["Ga", 0.8333, 0.1667, 0.3743], ["N", 0.1667, 0.6667, 0.3607], ["N", 0.3333, 1.0, 0.3607], ["N", 0.1667, 0.1667, 0.3607], ["N", 0.3333, 0.5, 0.3607], ["N", 0.5, 0.8333, 0.3607], ["N", 0.5, 0.3333, 0.3607], ["N", 0.6667, 0.6667, 0.3607], ["N", 0.8333, 1.0, 0.3607], ["N", 0.6667, 0.1667, 0.3607], ["N", 0.8333, 0.5, 0.3607], ["N", 0.0, 0.8333, 0.3607], ["N", 1.0, 0.3333, 0.3607], ["H", 0.3333, 1.0, 0.3391], ["H", 0.1667, 0.1667, 0.3391], ["H", 0.3333, 0.5, 0.3391], ["H", 0.5, 0.8333, 0.3391], ["H", 0.6667, 0.6667, 0.3391], ["H", 0.6667, 0.1667, 0.3391], ["H", 0.8333, 0.5, 0.3391], ["H", 0.0, 0.8333, 0.3391], ["H", 1.0, 0.3333, 0.3391], ["Ga", 0.0031, 0.5049, 0.0098], ["Ga", 0.1714, 0.8405, 0.0043], ["Ga", 0.008, 0.0054, 0.9979], ["Ga", 0.1672, 0.3388, 0.9945], ["Ga", 0.3371, 0.6653, 0.0014], ["Ga", 0.3413, 0.1704, 0.9955], ["Ga", 0.4965, 0.4976, 0.9985], ["Ga", 0.6671, 0.8322, 0.9985], ["Ga", 0.502, 0.003, 0.0014], ["Ga", 0.6802, 0.3408, 0.9976], ["Ga", 0.8335, 0.6686, 0.0019], ["Ga", 0.8316, 0.1658, 0.9983], ["N", 0.1717, 0.6702, 0.0155], ["N", 0.3391, 0.0086, 0.0147], ["N", 0.1729, 0.175, 0.0108], ["N", 0.3301, 0.4956, 0.0133], ["N", 0.503, 0.8349, 0.0137], ["N", 0.5092, 0.3365, 0.0112], ["N", 0.6635, 0.665, 0.0135], ["N", 0.837, 0.0019, 0.0119], ["N", 0.6706, 0.1706, 0.0133], ["N", 0.8361, 0.504, 0.0156], ["N", 0.0003, 0.8376, 0.0143], ["N", 0.0003, 0.3338, 0.0122], ["Ga", 0.1696, 0.669, 0.0569], ["Ga", 0.3355, 0.0034, 0.0554], ["Ga", 0.1685, 0.1683, 0.0531], ["Ga", 0.3326, 0.498, 0.0545], ["Ga", 0.5013, 0.834, 0.055], ["Ga", 0.5009, 0.3333, 0.0534], ["Ga", 0.6649, 0.6662, 0.0547], ["Ga", 0.8339, 0.9996, 0.0539], ["Ga", 0.6676, 0.1678, 0.0546], ["Ga", 0.8307, 0.4998, 0.0566], ["Ga", 0.9994, 0.8346, 0.0554], ["Ga", 0.0006, 0.33, 0.0552], ["N", 0.0, 0.5, 0.0686], ["N", 0.1667, 0.8333, 0.0686], ["N", 0.0, 0.0, 0.0686], ["N", 0.1667, 0.3333, 0.0686], ["N", 0.3333, 0.6667, 0.0686], ["N", 0.3333, 0.1667, 0.0686], ["N", 0.5, 0.5, 0.0686], ["N", 0.6667, 0.8333, 0.0686], ["N", 0.5, 0.0, 0.0686], ["N", 0.6667, 0.3333, 0.0686], ["N", 0.8333, 0.6667, 0.0686], ["N", 0.8333, 0.1667, 0.0686], ["Ga", 0.0, 0.5, 0.11], ["Ga", 0.1667, 0.8333, 0.11], ["Ga", 0.0, 0.0, 0.11], ["Ga", 0.1667, 0.3333, 0.11], ["Ga", 0.3333, 0.6667, 0.11], ["Ga", 0.3333, 0.1667, 0.11], ["Ga", 0.5, 0.5, 0.11], ["Ga", 0.6667, 0.8333, 0.11], ["Ga", 0.5, 0.0, 0.11], ["Ga", 0.6667, 0.3333, 0.11], ["Ga", 0.8333, 0.6667, 0.11], ["Ga", 0.8333, 0.1667, 0.11], ["N", 0.1667, 0.6667, 0.1236], ["N", 0.3333, 1.0, 0.1236], ["N", 0.1667, 0.1667, 0.1236], ["N", 0.3333, 0.5, 0.1236], ["N", 0.5, 0.8333, 0.1236], ["N", 0.5, 0.3333, 0.1236], ["N", 0.6667, 0.6667, 0.1236], ["N", 0.8333, 1.0, 0.1236], ["N", 0.6667, 0.1667, 0.1236], ["N", 0.8333, 0.5, 0.1236], ["N", 0.0, 0.8333, 0.1236], ["N", 1.0, 0.3333, 0.1236], ["Ga", 0.1667, 0.6667, 0.165], ["Ga", 0.3333, 1.0, 0.165], ["Ga", 0.1667, 0.1667, 0.165], ["Ga", 0.3333, 0.5, 0.165], ["Ga", 0.5, 0.8333, 0.165], ["Ga", 0.5, 0.3333, 0.165], ["Ga", 0.6667, 0.6667, 0.165], ["Ga", 0.8333, 1.0, 0.165], ["Ga", 0.6667, 0.1667, 0.165], ["Ga", 0.8333, 0.5, 0.165], ["Ga", 0.0, 0.8333, 0.165], ["Ga", 1.0, 0.3333, 0.165], ["N", 0.0, 0.5, 0.1786], ["N", 0.1667, 0.8333, 0.1786], ["N", 0.0, 0.0, 0.1786], ["N", 0.1667, 0.3333, 0.1786], ["N", 0.3333, 0.6667, 0.1786], ["N", 0.3333, 0.1667, 0.1786], ["N", 0.5, 0.5, 0.1786], ["N", 0.6667, 0.8333, 0.1786], ["N", 0.5, 0.0, 0.1786], ["N", 0.6667, 0.3333, 0.1786], ["N", 0.8333, 0.6667, 0.1786], ["N", 0.8333, 0.1667, 0.1786], ["Ga", 0.0, 0.5, 0.2201], ["Ga", 0.1667, 0.8333, 0.2201], ["Ga", 0.0, 0.0, 0.2201], ["Ga", 0.1667, 0.3333, 0.2201], ["Ga", 0.3333, 0.6667, 0.2201], ["Ga", 0.3333, 0.1667, 0.2201], ["Ga", 0.5, 0.5, 0.2201], ["Ga", 0.6667, 0.8333, 0.2201], ["Ga", 0.5, 0.0, 0.2201], ["Ga", 0.6667, 0.3333, 0.2201], ["Ga", 0.8333, 0.6667, 0.2201], ["Ga", 0.8333, 0.1667, 0.2201], ["N", 0.1667, 0.6667, 0.2336], ["N", 0.3333, 1.0, 0.2336], ["N", 0.1667, 0.1667, 0.2336], ["N", 0.3333, 0.5, 0.2336], ["N", 0.5, 0.8333, 0.2336], ["N", 0.5, 0.3333, 0.2336], ["N", 0.6667, 0.6667, 0.2336], ["N", 0.8333, 1.0, 0.2336], ["N", 0.6667, 0.1667, 0.2336], ["N", 0.8333, 0.5, 0.2336], ["N", 0.0, 0.8333, 0.2336], ["N", 1.0, 0.3333, 0.2336], ["H", 0.3333, 1.0, 0.2552], ["H", 0.1667, 0.1667, 0.2552], ["H", 0.3333, 0.5, 0.2552], ["H", 0.5, 0.8333, 0.2552], ["H", 0.6667, 0.6667, 0.2552], ["H", 0.6667, 0.1667, 0.2552], ["H", 0.8333, 0.5, 0.2552], ["H", 0.0, 0.8333, 0.2552], ["H", 1.0, 0.3333, 0.2552], ["Sm", 0.5797, 0.2585, 0.7332], ["O", 0.8353, 0.1706, 0.7007], ["O", 0.5053, 0.003, 0.9623], ["O", 0.0514, 0.7559, 0.6785], ["O", 0.8886, 0.6423, 0.7403], ["O", 0.0981, 0.4983, 0.8657], ["O", 0.534, 0.6039, 0.8982], ["Sm", 0.6944, 0.6064, 0.7147], ["Sm", 0.8344, 0.3326, 0.6668], ["Sm", 0.7822, 0.522, 0.7811], ["Sm", 0.743, 0.8158, 0.8195], ["O", 0.6659, 0.0033, 0.91], ["Sm", 0.851, 0.0049, 0.6634], ["O", 0.5956, 0.4973, 0.8159], ["O", 0.3693, 0.1354, 0.6898], ["O", 0.5133, 0.0413, 0.7922], ["O", 0.8617, 0.18, 0.6369], ["Sm", 0.6683, 0.6434, 0.9373], ["O", 0.2516, 0.8425, 0.8445], ["Sm", 0.5422, 0.6876, 0.6596], ["Sm", 0.1506, 0.5314, 0.789], ["O", 0.065, 0.6273, 0.925], ["O", 0.7599, 0.7166, 0.6731], ["O", 0.7529, 0.3135, 0.7632], ["Sm", 0.3323, 0.5651, 0.7253], ["O", 0.5999, 0.463, 0.7531], ["O", 0.1547, 0.9399, 0.9057], ["Sm", 0.7756, 0.1218, 0.8683], ["O", 0.988, 0.0863, 0.7463], ["O", 0.351, 0.177, 0.9571], ["O", 0.7809, 0.9913, 0.7924], ["O", 0.8592, 0.7401, 0.7929], ["O", 0.5364, 0.0355, 0.729], ["O", 0.2823, 0.344, 0.8976], ["O", 0.0566, 0.0565, 0.6842], ["O", 0.7624, 0.8856, 0.8637], ["O", 0.9481, 0.1901, 0.8374], ["Sm", 0.8952, 0.4697, 0.853], ["Sm", 0.4258, 0.4008, 0.7829], ["Sm", 0.7187, 0.9838, 0.7302], ["O", 0.1273, 0.5416, 0.7447], ["O", 0.0047, 0.3039, 0.7812], ["Sm", 0.1244, 0.311, 0.8646], ["O", 0.8305, 0.3042, 0.9025], ["Sm", 0.1937, 0.146, 0.721], ["O", 0.3232, 0.1845, 0.6327], ["O", 0.4838, 0.5465, 0.697], ["O", 0.9648, 0.6965, 0.8627], ["O", 0.2781, 0.3573, 0.829], ["Sm", 0.9645, 0.9065, 0.8759], ["Sm", 0.6501, 0.1652, 0.9351], ["O", 0.9815, 0.9403, 0.6325], ["Sm", 0.3331, 0.8259, 0.9422], ["Sm", 0.0819, 0.684, 0.7199], ["O", 0.3714, 0.2055, 0.7548], ["Sm", 0.4255, 0.8643, 0.8203], ["O", 0.0001, 0.1138, 0.8974], ["O", 0.5719, 0.975, 0.8533], ["O", 0.2378, 0.7736, 0.7879], ["O", 0.6773, 0.8213, 0.9597], ["Sm", 0.3166, 0.9836, 0.7662], ["O", 0.6744, 0.3824, 0.694], ["O", 0.5248, 0.5084, 0.6338], ["Sm", 0.3365, 0.5181, 0.9288], ["O", 0.1547, 0.9081, 0.7319], ["Sm", 0.012, 0.7916, 0.9392], ["O", 0.3267, 0.658, 0.9629], ["Sm", 0.9991, 0.3129, 0.7325], ["O", 0.2004, 0.3466, 0.7203], ["O", 0.8465, 0.8114, 0.9155], ["O", 0.3541, 0.5418, 0.7711], ["Sm", 0.8407, 0.9991, 0.9339], ["O", 0.1351, 0.9858, 0.7861], ["Sm", 0.4705, 0.4975, 0.8518], ["O", 0.6905, 0.8537, 0.6318], ["O", 0.6707, 0.3361, 0.6355], ["O", 0.7423, 0.2702, 0.839], ["O", 0.63, 0.8967, 0.6877], ["O", 0.4762, 0.5009, 0.9596], ["Sm", 0.0201, 0.12, 0.799], ["O", 0.3068, 0.7358, 0.6965], ["Sm", 0.1993, 0.1482, 0.9262], ["Sm", 0.5023, 0.3301, 0.6609], ["O", 0.8302, 0.6464, 0.9637], ["O", 0.1514, 0.8155, 0.6309], ["O", 0.8309, 0.1684, 0.9586], ["O", 0.9809, 0.9436, 0.831], ["O", 0.0225, 0.0064, 0.9583], ["Sm", 0.9496, 0.8649, 0.7536], ["O", 0.9655, 0.5512, 0.8098], ["O", 0.1434, 0.3589, 0.9551], ["O", 0.473, 0.9912, 0.6395], ["O", 0.9663, 0.5168, 0.6335], ["O", 0.3383, 0.6453, 0.6347], ["Sm", 0.7445, 0.1795, 0.7986], ["O", 0.0202, 0.4819, 0.6902], ["O", 0.7499, 0.3582, 0.9606], ["O", 0.4979, 0.6967, 0.8375], ["Sm", 0.5544, 0.8075, 0.8816], ["Sm", 0.9594, 0.4087, 0.9387], ["Sm", 0.1658, 0.7177, 0.8813], ["O", 0.3477, 0.7214, 0.904], ["Sm", 0.0678, 0.8011, 0.8168], ["O", 0.7386, 0.8016, 0.7356], ["Sm", 0.4661, 0.9553, 0.6855], ["Sm", 0.1655, 0.6454, 0.6577], ["O", 0.1838, 0.8457, 0.9665], ["Sm", 0.1867, 0.0032, 0.6592], ["Sm", 0.9056, 0.7088, 0.6464]]}, "structure_after_r2scan": {"lattice_angstrom": [[9.567, 5.524, 0.0], [-9.567, 5.524, 0.0], [0.0, 0.0, 47.207]], "sites_fractional": [["Ga", 0.9924, 0.5016, 0.595], ["Ga", 0.1665, 0.8323, 0.5937], ["Ga", 0.9902, 0.9925, 0.5947], ["Ga", 0.1636, 0.3319, 0.588], ["Ga", 0.3314, 0.6648, 0.5949], ["Ga", 0.3313, 0.1699, 0.5943], ["Ga", 0.5021, 0.5017, 0.5948], ["Ga", 0.6657, 0.8414, 0.5939], ["Ga", 0.493, 0.9976, 0.5998], ["Ga", 0.6596, 0.3295, 0.5967], ["Ga", 0.8273, 0.6641, 0.5815], ["Ga", 0.8299, 0.1655, 0.598], ["N", 0.1634, 0.6631, 0.5807], ["N", 0.331, 0.0021, 0.5813], ["N", 0.1582, 0.1615, 0.5805], ["N", 0.3332, 0.498, 0.5805], ["N", 0.494, 0.8338, 0.5812], ["N", 0.4985, 0.3347, 0.5805], ["N", 0.6629, 0.6713, 0.5792], ["N", 0.8339, 0.0056, 0.5803], ["N", 0.6629, 0.1638, 0.583], ["N", 0.8252, 0.4945, 0.5794], ["N", 0.9982, 0.8315, 0.5789], ["N", 0.9965, 0.3352, 0.5818], ["Ga", 0.1667, 0.6662, 0.5398], ["Ga", 0.335, 0.0008, 0.5403], ["Ga", 0.166, 0.1647, 0.539], ["Ga", 0.3346, 0.5014, 0.539], ["Ga", 0.4987, 0.8348, 0.5403], ["Ga", 0.5005, 0.3334, 0.5398], ["Ga", 0.6623, 0.6677, 0.5379], ["Ga", 0.8336, 0.0016, 0.5398], ["Ga", 0.6651, 0.1647, 0.5414], ["Ga", 0.832, 0.4951, 0.5381], ["Ga", 0.0036, 0.8367, 0.5379], ["Ga", 0.9972, 0.3326, 0.5396], ["N", 0.0, 0.5, 0.5258], ["N", 0.1667, 0.8333, 0.5258], ["N", 0.0, 0.0, 0.5258], ["N", 0.1667, 0.3333, 0.5258], ["N", 0.3333, 0.6667, 0.5258], ["N", 0.3333, 0.1667, 0.5258], ["N", 0.5, 0.5, 0.5258], ["N", 0.6667, 0.8333, 0.5258], ["N", 0.5, 0.0, 0.5258], ["N", 0.6667, 0.3333, 0.5258], ["N", 0.8333, 0.6667, 0.5258], ["N", 0.8333, 0.1667, 0.5258], ["Ga", 0.0, 0.5, 0.4843], ["Ga", 0.1667, 0.8333, 0.4843], ["Ga", 0.0, 0.0, 0.4843], ["Ga", 0.1667, 0.3333, 0.4843], ["Ga", 0.3333, 0.6667, 0.4843], ["Ga", 0.3333, 0.1667, 0.4843], ["Ga", 0.5, 0.5, 0.4843], ["Ga", 0.6667, 0.8333, 0.4843], ["Ga", 0.5, 0.0, 0.4843], ["Ga", 0.6667, 0.3333, 0.4843], ["Ga", 0.8333, 0.6667, 0.4843], ["Ga", 0.8333, 0.1667, 0.4843], ["N", 0.1667, 0.6667, 0.4708], ["N", 0.3333, 1.0, 0.4708], ["N", 0.1667, 0.1667, 0.4708], ["N", 0.3333, 0.5, 0.4708], ["N", 0.5, 0.8333, 0.4708], ["N", 0.5, 0.3333, 0.4708], ["N", 0.6667, 0.6667, 0.4708], ["N", 0.8333, 1.0, 0.4708], ["N", 0.6667, 0.1667, 0.4708], ["N", 0.8333, 0.5, 0.4708], ["N", 0.0, 0.8333, 0.4708], ["N", 1.0, 0.3333, 0.4708], ["Ga", 0.1667, 0.6667, 0.4293], ["Ga", 0.3333, 1.0, 0.4293], ["Ga", 0.1667, 0.1667, 0.4293], ["Ga", 0.3333, 0.5, 0.4293], ["Ga", 0.5, 0.8333, 0.4293], ["Ga", 0.5, 0.3333, 0.4293], ["Ga", 0.6667, 0.6667, 0.4293], ["Ga", 0.8333, 1.0, 0.4293], ["Ga", 0.6667, 0.1667, 0.4293], ["Ga", 0.8333, 0.5, 0.4293], ["Ga", 0.0, 0.8333, 0.4293], ["Ga", 1.0, 0.3333, 0.4293], ["N", 0.0, 0.5, 0.4157], ["N", 0.1667, 0.8333, 0.4157], ["N", 0.0, 0.0, 0.4157], ["N", 0.1667, 0.3333, 0.4157], ["N", 0.3333, 0.6667, 0.4157], ["N", 0.3333, 0.1667, 0.4157], ["N", 0.5, 0.5, 0.4157], ["N", 0.6667, 0.8333, 0.4157], ["N", 0.5, 0.0, 0.4157], ["N", 0.6667, 0.3333, 0.4157], ["N", 0.8333, 0.6667, 0.4157], ["N", 0.8333, 0.1667, 0.4157], ["Ga", 0.0, 0.5, 0.3743], ["Ga", 0.1667, 0.8333, 0.3743], ["Ga", 0.0, 0.0, 0.3743], ["Ga", 0.1667, 0.3333, 0.3743], ["Ga", 0.3333, 0.6667, 0.3743], ["Ga", 0.3333, 0.1667, 0.3743], ["Ga", 0.5, 0.5, 0.3743], ["Ga", 0.6667, 0.8333, 0.3743], ["Ga", 0.5, 0.0, 0.3743], ["Ga", 0.6667, 0.3333, 0.3743], ["Ga", 0.8333, 0.6667, 0.3743], ["Ga", 0.8333, 0.1667, 0.3743], ["N", 0.1667, 0.6667, 0.3607], ["N", 0.3333, 1.0, 0.3607], ["N", 0.1667, 0.1667, 0.3607], ["N", 0.3333, 0.5, 0.3607], ["N", 0.5, 0.8333, 0.3607], ["N", 0.5, 0.3333, 0.3607], ["N", 0.6667, 0.6667, 0.3607], ["N", 0.8333, 1.0, 0.3607], ["N", 0.6667, 0.1667, 0.3607], ["N", 0.8333, 0.5, 0.3607], ["N", 0.0, 0.8333, 0.3607], ["N", 1.0, 0.3333, 0.3607], ["H", 0.3333, 1.0, 0.3391], ["H", 0.1667, 0.1667, 0.3391], ["H", 0.3333, 0.5, 0.3391], ["H", 0.5, 0.8333, 0.3391], ["H", 0.6667, 0.6667, 0.3391], ["H", 0.6667, 0.1667, 0.3391], ["H", 0.8333, 0.5, 0.3391], ["H", 0.0, 0.8333, 0.3391], ["H", 1.0, 0.3333, 0.3391], ["Ga", 0.0056, 0.5037, 0.0092], ["Ga", 0.1797, 0.8423, 0.0041], ["Ga", 0.0062, 0.0057, 0.9987], ["Ga", 0.1727, 0.3349, 0.9959], ["Ga", 0.3374, 0.6636, 0.002], ["Ga", 0.3477, 0.1692, 0.9962], ["Ga", 0.4992, 0.4977, 0.9993], ["Ga", 0.6658, 0.829, 0.9985], ["Ga", 0.5085, 0.0041, 0.0036], ["Ga", 0.6791, 0.3403, 0.9997], ["Ga", 0.8362, 0.6667, 0.0029], ["Ga", 0.834, 0.1685, 0.9976], ["N", 0.1729, 0.6697, 0.0155], ["N", 0.3448, 0.0104, 0.0156], ["N", 0.1774, 0.171, 0.0112], ["N", 0.3329, 0.4953, 0.014], ["N", 0.5037, 0.832, 0.0145], ["N", 0.509, 0.3359, 0.0125], ["N", 0.6667, 0.6649, 0.0139], ["N", 0.8352, 0.0011, 0.0119], ["N", 0.6764, 0.174, 0.0145], ["N", 0.8388, 0.502, 0.0162], ["N", 0.0058, 0.8382, 0.0137], ["N", 0.0056, 0.3341, 0.0122], ["Ga", 0.1693, 0.6687, 0.0567], ["Ga", 0.3359, 0.0036, 0.0558], ["Ga", 0.1695, 0.1677, 0.0533], ["Ga", 0.3328, 0.4981, 0.0547], ["Ga", 0.5013, 0.8331, 0.0553], ["Ga", 0.5006, 0.333, 0.0539], ["Ga", 0.665, 0.6664, 0.0548], ["Ga", 0.8331, 0.9996, 0.0537], ["Ga", 0.6688, 0.1685, 0.0551], ["Ga", 0.8315, 0.4996, 0.0568], ["Ga", 0.0003, 0.835, 0.0551], ["Ga", 0.0009, 0.33, 0.0549], ["N", 0.0, 0.5, 0.0686], ["N", 0.1667, 0.8333, 0.0686], ["N", 0.0, 0.0, 0.0686], ["N", 0.1667, 0.3333, 0.0686], ["N", 0.3333, 0.6667, 0.0686], ["N", 0.3333, 0.1667, 0.0686], ["N", 0.5, 0.5, 0.0686], ["N", 0.6667, 0.8333, 0.0686], ["N", 0.5, 0.0, 0.0686], ["N", 0.6667, 0.3333, 0.0686], ["N", 0.8333, 0.6667, 0.0686], ["N", 0.8333, 0.1667, 0.0686], ["Ga", 0.0, 0.5, 0.11], ["Ga", 0.1667, 0.8333, 0.11], ["Ga", 0.0, 0.0, 0.11], ["Ga", 0.1667, 0.3333, 0.11], ["Ga", 0.3333, 0.6667, 0.11], ["Ga", 0.3333, 0.1667, 0.11], ["Ga", 0.5, 0.5, 0.11], ["Ga", 0.6667, 0.8333, 0.11], ["Ga", 0.5, 0.0, 0.11], ["Ga", 0.6667, 0.3333, 0.11], ["Ga", 0.8333, 0.6667, 0.11], ["Ga", 0.8333, 0.1667, 0.11], ["N", 0.1667, 0.6667, 0.1236], ["N", 0.3333, 1.0, 0.1236], ["N", 0.1667, 0.1667, 0.1236], ["N", 0.3333, 0.5, 0.1236], ["N", 0.5, 0.8333, 0.1236], ["N", 0.5, 0.3333, 0.1236], ["N", 0.6667, 0.6667, 0.1236], ["N", 0.8333, 1.0, 0.1236], ["N", 0.6667, 0.1667, 0.1236], ["N", 0.8333, 0.5, 0.1236], ["N", 0.0, 0.8333, 0.1236], ["N", 1.0, 0.3333, 0.1236], ["Ga", 0.1667, 0.6667, 0.165], ["Ga", 0.3333, 1.0, 0.165], ["Ga", 0.1667, 0.1667, 0.165], ["Ga", 0.3333, 0.5, 0.165], ["Ga", 0.5, 0.8333, 0.165], ["Ga", 0.5, 0.3333, 0.165], ["Ga", 0.6667, 0.6667, 0.165], ["Ga", 0.8333, 1.0, 0.165], ["Ga", 0.6667, 0.1667, 0.165], ["Ga", 0.8333, 0.5, 0.165], ["Ga", 0.0, 0.8333, 0.165], ["Ga", 1.0, 0.3333, 0.165], ["N", 0.0, 0.5, 0.1786], ["N", 0.1667, 0.8333, 0.1786], ["N", 0.0, 0.0, 0.1786], ["N", 0.1667, 0.3333, 0.1786], ["N", 0.3333, 0.6667, 0.1786], ["N", 0.3333, 0.1667, 0.1786], ["N", 0.5, 0.5, 0.1786], ["N", 0.6667, 0.8333, 0.1786], ["N", 0.5, 0.0, 0.1786], ["N", 0.6667, 0.3333, 0.1786], ["N", 0.8333, 0.6667, 0.1786], ["N", 0.8333, 0.1667, 0.1786], ["Ga", 0.0, 0.5, 0.2201], ["Ga", 0.1667, 0.8333, 0.2201], ["Ga", 0.0, 0.0, 0.2201], ["Ga", 0.1667, 0.3333, 0.2201], ["Ga", 0.3333, 0.6667, 0.2201], ["Ga", 0.3333, 0.1667, 0.2201], ["Ga", 0.5, 0.5, 0.2201], ["Ga", 0.6667, 0.8333, 0.2201], ["Ga", 0.5, 0.0, 0.2201], ["Ga", 0.6667, 0.3333, 0.2201], ["Ga", 0.8333, 0.6667, 0.2201], ["Ga", 0.8333, 0.1667, 0.2201], ["N", 0.1667, 0.6667, 0.2336], ["N", 0.3333, 1.0, 0.2336], ["N", 0.1667, 0.1667, 0.2336], ["N", 0.3333, 0.5, 0.2336], ["N", 0.5, 0.8333, 0.2336], ["N", 0.5, 0.3333, 0.2336], ["N", 0.6667, 0.6667, 0.2336], ["N", 0.8333, 1.0, 0.2336], ["N", 0.6667, 0.1667, 0.2336], ["N", 0.8333, 0.5, 0.2336], ["N", 0.0, 0.8333, 0.2336], ["N", 1.0, 0.3333, 0.2336], ["H", 0.3333, 1.0, 0.2552], ["H", 0.1667, 0.1667, 0.2552], ["H", 0.3333, 0.5, 0.2552], ["H", 0.5, 0.8333, 0.2552], ["H", 0.6667, 0.6667, 0.2552], ["H", 0.6667, 0.1667, 0.2552], ["H", 0.8333, 0.5, 0.2552], ["H", 0.0, 0.8333, 0.2552], ["H", 1.0, 0.3333, 0.2552], ["Sm", 0.572, 0.2698, 0.7317], ["O", 0.8064, 0.1706, 0.7017], ["O", 0.5363, 0.0099, 0.9658], ["O", 0.0195, 0.7397, 0.6793], ["O", 0.8715, 0.6489, 0.7443], ["O", 0.0471, 0.4713, 0.874], ["O", 0.5338, 0.59, 0.8972], ["Sm", 0.689, 0.6184, 0.7139], ["Sm", 0.8197, 0.3313, 0.6666], ["Sm", 0.7518, 0.5136, 0.7848], ["Sm", 0.7491, 0.85, 0.8247], ["O", 0.5971, 0.9905, 0.9105], ["Sm", 0.8361, 0.0057, 0.6662], ["O", 0.5574, 0.445, 0.8152], ["O", 0.367, 0.1464, 0.6899], ["O", 0.5246, 0.9937, 0.7845], ["O", 0.8526, 0.1812, 0.6364], ["Sm", 0.6741, 0.6263, 0.9366], ["O", 0.2544, 0.7946, 0.842], ["Sm", 0.5219, 0.6992, 0.6597], ["Sm", 0.1235, 0.5241, 0.791], ["O", 0.0546, 0.6269, 0.9275], ["O", 0.7581, 0.752, 0.6739], ["O", 0.7296, 0.3087, 0.7651], ["Sm", 0.3446, 0.595, 0.7289], ["O", 0.5799, 0.4734, 0.7524], ["O", 0.1654, 0.9525, 0.9068], ["Sm", 0.7335, 0.1188, 0.8699], ["O", 0.9774, 0.0925, 0.7428], ["O", 0.3812, 0.1756, 0.9569], ["O", 0.8017, 0.9935, 0.7889], ["O", 0.84, 0.7393, 0.7994], ["O", 0.5025, 0.0375, 0.7292], ["O", 0.2829, 0.3344, 0.8939], ["O", 0.0618, 0.0916, 0.6824], ["O", 0.7633, 0.9101, 0.8735], ["O", 0.9108, 0.1819, 0.8376], ["Sm", 0.8536, 0.4656, 0.8566], ["Sm", 0.3969, 0.403, 0.7799], ["Sm", 0.6877, 0.9901, 0.7358], ["O", 0.1238, 0.5423, 0.7452], ["O", 0.98, 0.3001, 0.7806], ["Sm", 0.0935, 0.2983, 0.8662], ["O", 0.7683, 0.3076, 0.9024], ["Sm", 0.1905, 0.1473, 0.7223], ["O", 0.3151, 0.1965, 0.6316], ["O", 0.4684, 0.5351, 0.6945], ["O", 0.9603, 0.7087, 0.8643], ["O", 0.2366, 0.3435, 0.8261], ["Sm", 0.9723, 0.9182, 0.8794], ["Sm", 0.5844, 0.1783, 0.936], ["O", 0.9696, 0.9425, 0.6321], ["Sm", 0.3684, 0.8359, 0.9414], ["Sm", 0.0659, 0.6866, 0.7224], ["O", 0.3687, 0.2069, 0.7567], ["Sm", 0.4155, 0.8054, 0.8108], ["O", 0.9949, 0.1305, 0.9017], ["O", 0.5794, 0.9507, 0.8431], ["O", 0.207, 0.7684, 0.7849], ["O", 0.6605, 0.8042, 0.9597], ["Sm", 0.3179, 0.9838, 0.7645], ["O", 0.6762, 0.4071, 0.6928], ["O", 0.5374, 0.5334, 0.6322], ["Sm", 0.3353, 0.5093, 0.9291], ["O", 0.1415, 0.9161, 0.7315], ["Sm", 0.026, 0.8054, 0.943], ["O", 0.3246, 0.6509, 0.9638], ["Sm", 0.9978, 0.3127, 0.731], ["O", 0.2291, 0.3645, 0.7345], ["O", 0.8506, 0.8155, 0.9186], ["O", 0.3624, 0.5996, 0.7781], ["Sm", 0.8091, 0.9944, 0.9332], ["O", 0.126, 0.9919, 0.7869], ["Sm", 0.4457, 0.4599, 0.8528], ["O", 0.6776, 0.8649, 0.6312], ["O", 0.657, 0.3422, 0.6349], ["O", 0.7011, 0.2628, 0.8396], ["O", 0.6068, 0.8956, 0.6908], ["O", 0.4789, 0.4909, 0.9608], ["Sm", 0.0382, 0.1412, 0.8], ["O", 0.295, 0.7379, 0.6977], ["Sm", 0.1963, 0.1614, 0.9298], ["Sm", 0.4907, 0.3512, 0.6619], ["O", 0.8391, 0.6406, 0.9654], ["O", 0.1359, 0.8143, 0.6314], ["O", 0.8434, 0.1844, 0.9587], ["O", 0.9873, 0.9688, 0.8342], ["O", 0.0133, 0.0085, 0.9597], ["Sm", 0.9205, 0.8711, 0.7578], ["O", 0.9454, 0.5457, 0.8134], ["O", 0.1663, 0.3327, 0.9564], ["O", 0.4616, 0.9868, 0.6375], ["O", 0.9546, 0.51, 0.6325], ["O", 0.3216, 0.6376, 0.633], ["Sm", 0.7382, 0.1708, 0.8001], ["O", 0.0159, 0.4719, 0.6913], ["O", 0.7284, 0.3575, 0.9616], ["O", 0.5029, 0.6711, 0.838], ["Sm", 0.5319, 0.7876, 0.8793], ["Sm", 0.9267, 0.4006, 0.9355], ["Sm", 0.1549, 0.7092, 0.8829], ["O", 0.3314, 0.6898, 0.9044], ["Sm", 0.0631, 0.8017, 0.8176], ["O", 0.6982, 0.7963, 0.739], ["Sm", 0.4481, 0.9623, 0.6848], ["Sm", 0.1503, 0.6393, 0.6585], ["O", 0.2182, 0.8639, 0.9669], ["Sm", 0.1778, 0.0122, 0.6585], ["Sm", 0.881, 0.7055, 0.6451]]}, "definitions": "The barrier for holes is the channel's valence edge less the insulator's, and that for electrons is the insulator's conduction edge less the channel's. By our own rule, the glass's valence edge passes over one filled level for every 20 anions, which in oxides usually puts it 0.2 to 0.7 eV under the highest, and with nitrogen can put it further. Its conduction edge passes over up to as many empty levels that are spread over fewer than ten atoms.", "run_times": ["r²SCAN and HSE06 on the channel's crystal in our DFT code (4 atoms): 11 s on 16 vCPUs (Intel Xeon).", "melt, quench and vibrations of the glass with PET-MAD, 6 runs (95 atoms): 1,280 to 1,773 s each on 4 vCPUs (AMD EPYC).", "r²SCAN relaxation of the glass in our DFT code, 6 runs (95 atoms): 160 to 521 s each on 16 vCPUs (AMD EPYC, Intel Xeon).", "levels of the glass in our DFT code, once with HSE06 and twice with dielectric-dependent PBE0, 6 runs (95 atoms): 225 to 435 s each on 16 vCPUs (AMD EPYC, Intel Xeon).", "melt and quench of the insulator on the channel with PET-MAD, 10 runs (277 atoms): 1,149 to 1,842 s each on 16 vCPUs (AMD EPYC).", "r²SCAN relaxation of the stack in our DFT code, 10 runs (367 atoms): 485 to 1,009 s each on 16 vCPUs (AMD EPYC, Intel Xeon)."]}